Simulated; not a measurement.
{"formula": "Zn2SnSiN4", "space_group": "Pmn2_1", "property": "lattice thermal conductivity", "of": {"temperature_K": 300}, "method": {"name": "the phonons' Boltzmann equation with three-phonon, four-phonon and isotope scattering, and wave-like tunnelling between branches, on forces from r²SCAN", "program": "The DFT code, phono3py 4.13 and FourPhonon 1.3, with our own scripts for the force constants", "known_error": "In our test of r²SCAN near 300 K on 44 crystals that are bonded in three dimensions, it lay typically 13% above single crystals' measured values and 50% above polycrystals', and one in ten was off by a factor of 2."}, "notes": ["Sn and Si are ordered here on sites with like surroundings, over which a real sample may mix them at random. The conductivity is the ordered model's. Scattering by disorder is left out, so the disordered alloy's may be several times lower, above all where it mixes unlike masses.", "The conductivity is a mean over directions, for the perfect lattice as it is at 0 K, whether or not that survives to this temperature.", "The force constants were fitted to the forces in 86 randomly displaced supercells, with Born charges found by perturbation theory with r²SCAN.", "The strongest bonds set the cubic forces' share, which says little of a loosely held atom.", "The carriers' medians are weighted by the heat that each mode carries, and that of the free path needn't be the product of the other two. These medians follow whichever modes still carry the heat, so more scattering can raise them.", "Branches are counted from the lowest at each wavevector.", "The phonons' mesh has 441 wavevectors, and a listed mode's share of the heat is that of all its equivalent wavevectors together. The modes nearest Γ also stand for the longer waves that the mesh misses, so their shares, and those of the lowest frequencies, depend on the mesh.", "The grains' walls are taken to scatter every phonon. The values by axis within one grain have the bulk crystal's tunnelling.", "Wavevectors q are in the reciprocal axes of the conventional cell.", "The values leave out spin–orbit coupling.", "The remaining notes are on the crystal's structure and ground state.", "The gap in r²SCAN is typically 20 to 30% too narrow, by our tests."], "structure": {"cell": {"a": 6.348, "b": 5.623, "c": 5.256}, "sites": [["Zn", "4b", 0.2486, 0.1654, 0], ["Sn", "2a", 0, 0.347, 0.5001], ["Si", "2a", 0, 0.6733, 0.0013], ["N", "2a", 0, 0.3771, 0.8934], ["N", "2a", 0, 0.6765, 0.3331], ["N", "4b", 0.2246, 0.8224, 0.8881]], "relaxed_in": "r²SCAN", "starting_structure": "a calculated one from the Alexandria database"}, "values": {"conductivity_W_per_m_K": 38, "conductivity_by_axis_W_per_m_K": {"a": 40, "b": 32, "c": 41}, "isotopically_pure_conductivity_W_per_m_K": 41, "conductivity_in_100_nm_grains_W_per_m_K": 11, "conductivity_by_axis_within_one_100_nm_grain_W_per_m_K": {"a": 12, "b": 8.6, "c": 12}, "frequency_below_which_heat_is_carried_in_100_nm_grains_cm-1": {"50%": 94, "90%": 162}, "percent_of_heat_by_the_lowest_three_branches_in_100_nm_grains": 74, "lattice_thermal_diffusivity_mm2_per_s": 15, "isochoric_heat_capacity_MJ_per_m3_K": 2.46, "heat_carriers": {"median_free_path_nm": 380, "median_speed_km_per_s": 3.6, "median_lifetime_ps": 82, "percent_of_heat_capacity_that_carries_half_the_heat": 0.51}, "frequency_below_which_heat_is_carried_cm-1": {"50%": 69, "90%": 112}, "percent_of_heat_by_frequency_cm-1": {"0 to 40": 15, "40 to 60": 26, "60 to 80": 24, "80 to 100": 16, "100 to 120": 12, "120 to 140": 3, "over 140": 4}, "percent_of_heat_by_branch": {"1": 34, "2": 28, "3": 29, "4": 2, "5": 2, "6": 1, "7 to 48": 4}, "modes_that_carry_the_most_heat": [{"branch": 3, "at": "q = (1/7, 0, 0)", "equivalent_wavevectors": 2, "frequency_cm-1": 55, "speed_km_per_s": 7.0, "lifetime_ps": 180, "percent_of_heat": 4.1}, {"branch": 3, "at": "q = (0, 1/7, 1/9)", "equivalent_wavevectors": 4, "frequency_cm-1": 75, "speed_km_per_s": 6.5, "lifetime_ps": 110, "percent_of_heat": 4.1}, {"branch": 3, "at": "q = (1/7, 1/7, 1/9)", "equivalent_wavevectors": 8, "frequency_cm-1": 91, "speed_km_per_s": 6.2, "lifetime_ps": 69, "percent_of_heat": 4.0}, {"branch": 3, "at": "q = (1/7, 0, 1/9)", "equivalent_wavevectors": 4, "frequency_cm-1": 71, "speed_km_per_s": 6.7, "lifetime_ps": 100, "percent_of_heat": 3.6}, {"branch": 3, "at": "q = (1/7, 1/7, 0)", "equivalent_wavevectors": 4, "frequency_cm-1": 79, "speed_km_per_s": 6.5, "lifetime_ps": 82, "percent_of_heat": 3.0}, {"branch": 1, "at": "q = (0, 0, 1/9)", "equivalent_wavevectors": 2, "frequency_cm-1": 25, "speed_km_per_s": 3.4, "lifetime_ps": 560, "percent_of_heat": 2.9}, {"branch": 2, "at": "q = (0, 0, 1/9)", "equivalent_wavevectors": 2, "frequency_cm-1": 26, "speed_km_per_s": 3.6, "lifetime_ps": 470, "percent_of_heat": 2.6}, {"branch": 3, "at": "q = (0, 1/7, 0)", "equivalent_wavevectors": 2, "frequency_cm-1": 60, "speed_km_per_s": 6.8, "lifetime_ps": 100, "percent_of_heat": 2.6}], "heat_capacity_weighted_anharmonic_linewidth_percent_of_frequency": 0.7, "cubic_forces_at_classical_thermal_displacements_percent_of_harmonic": 14, "four_phonon_percent_of_heat_carrying_phonons_scattering": 4, "tunnelling_percent_of_conductivity": 0}, "ground_state": {"method": "r²SCAN", "program": "dft", "energy_above_hull_meV_per_atom": 21, "magnetic_order": "none"}, "notes_on_the_results": {"notes": ["The conductivity would be 4% higher without four-phonon scattering, and unchanged in the relaxation-time approximation.", "Our own correction for the longest sound waves, which phono3py's mesh samples poorly, gives 19% of the conductivity.", "By the fitted force constants, the lowest optical mode at Γ is 119 cm⁻¹, moving the atoms mostly along b, with 54% of its kinetic energy on Sn and 38% on Zn; and the lowest mode of the waves that double the cell, at q = (0, 1/2, 0), is 82 cm⁻¹, moving the atoms mostly along a, with 45% of its kinetic energy on Sn, 33% on Zn and 14% on N.", "A separate calculation of its harmonic spectrum, by frozen waves, found no imaginary mode at its own wavevectors."]}, "run_times": {"this_property": ["Drawing of randomly displaced supercells: 2 s on 4 vCPUs (AMD EPYC).", "r²SCAN single point, 90 runs: from 10 s (64 atoms, 2×2×2 k-mesh) to 36 s (80 atoms, 12 k-points) on 16 vCPUs (AMD EPYC), summing to 25 min.", "r²SCAN DFPT permittivity and Born charges with their ground state (16 atoms, 96 k-points, further k-points of its own for the field's response): 44 s on 16 vCPUs (AMD EPYC).", "phono3py and FourPhonon, phonon Boltzmann transport with three-phonon scattering and randomly sampled four-phonon processes, after a fit of force constants to given forces (16 atoms, 441 three-phonon q-points): 2.9 min on 16 vCPUs (AMD EPYC).", "Together these used 7.7 vCPU-hours."]}}